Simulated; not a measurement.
{"subject": "A step of wet etching: the Si–H bond of SiH(SiH₃)₂–H, attacked in water by OH⁻, with 4 further water molecules", "context": "The cluster is a free molecule that stands for one site of silicon, with no lattice to hold it. The etchant is met in TMAH, KOH and ammonia baths. Clusters and etchants are crossed systematically, so this needn't be a workable etch, and one step's rate isn't a film's etch rate.", "cluster_smiles": "[SiH3][SiH:1]([SiH3])[H:2]", "etchant_smiles": "[OH-:3]", "numbered_atoms": "1 is the centre, 2 leaves it, and 3 or an atom like it attacks. Protons on N, O, S and halogens are free to move, so the names are of the starting forms.", "total_charge": -1, "method": {"search": "A learned potential (OrbMol-v2), with a correction for the solvent that we fitted to DFT, searched at random for the complexes, intermediates and saddles, with protons passing directly or by way of the other molecules. It kept only paths on which the named etchant breaks the named bond, though a water may bind the centre too, and which leave the cluster's other bonds whole. So an attack by another of the molecules, on another bond or on a capping group may be faster. Most of that search ran on a quicker network that we taught to copy the potential, which then refined the lowest. All structures are closed shells, so no path by way of radicals, or of the solid's own electrons and holes, was searched.", "structures_and_vibrations": "B3LYP-D4 in PySCF, in a C-PCM continuum of water with SMD's radii (but at least 2 Å for metals), then converged the lowest candidates, followed each saddle downhill to both its ends by relaxations in short steps, and gave the vibrations, by differences of its forces. Its basis is def2-SVP on H to F, and def2-TZVP on heavier atoms without the main groups' f functions, with diffuse functions on N, chalcogens and halogens. Every structure, vibration and energy here is from DFT or beyond. ", "energies": "Final energies are single points by PySCF, in the def2-TZVPD basis with density fitting, in SMD's continuum of water at 25 °C, with SMD18's radii for Br and I and at least 2 Å for each metal. Elements past Kr have def2's scalar-relativistic core potentials, and there is no other relativity, no spin–orbit coupling and no counterpoise correction. The second continuum is C-PCM, with 1.2 times the van der Waals radii (1.32 Å for H, and at least 2.4 Å for metals) and no surface tensions. The values in a vacuum are on the same structures. There most ions with two or more negative charges don't bind their last electrons, which only the basis holds in. CCSD(T) is a composite estimate of its basis limit in a vacuum, with ωB97M-V's solvation energy added: Hartree–Fock in quadruple zeta, MP2's correlation extrapolated from triple and quadruple zeta (both by PySCF), and Psi4's DLPNO-CCSD(T) less its local MP2 in triple zeta, with its normal cut-offs, but for a tight one on pairs and looser ones on triples. The bases are jun-cc-pV(n+d)Z for H, B to F and Al to Cl, cc-pwCVnZ for the d block, and aug-cc-pwCVnZ less its highest diffuse shell for the heavier p block, with core potentials from Cu on. The d block's outer cores and the heavier p block's d shells are correlated, and other cores are frozen. On 14 small reactions of ours, the local approximation was 0.014 eV (0.6% of their mean size) from canonical CCSD(T) on average, and at most 0.04 eV (3%), and bound every complex a little too weakly.", "charges_and_bond_orders": "Charges, Wiberg's bond orders (both in intrinsic atomic orbitals) and frontier levels are ωB97M-V's in SMD. Atoms are numbered by their lines in that point's own structure, and angles are in degrees.", "free_energies": "A free energy adds to each method's energy the zero-point and thermal terms of a rigid rotor and harmonic oscillator, with Grimme's free-rotor entropy for soft modes, at 1 mol/L. Each state is the lowest arrangement that was found for it, with no symmetry number or entropy of conformers, so values are for one bond. Changes of conformer and of hydrogen bonds, the moves of protons away from an intermediate's centre or within the reactants' and products' complexes, and a metal's uptake of water are all taken to be fast.", "barriers_and_rates": "The barrier is the largest rise in free energy along the path, from the separate reactants, their complex, or any intermediate that is reached before that rise's top. B3LYP-D4, with estimated thermal terms, judges which minima off the path are so reached. But where such a minimum seemed deep enough to raise the barrier, and its way in lay within about 30 kJ/mol of that top, ωB97M-V at 25 °C settles it for all methods. Every method's barrier is along the path that is lowest by ωB97M-V, which needn't be its own lowest. Rates are Eyring's, with no tunnelling or recrossing. The continuum is that of pure water at 25 °C at every temperature, which is a rough stand-in for a hot or concentrated bath, and its own entropy is counted in the energy. Bringing molecules together costs a gas's entropy here, so a barrier from the separate reactants probably grows too fast with temperature, by roughly 15 kJ/mol in 100 K, and these rates give no reliable activation energy."}, "known_errors": "These calculations missed their check against measurements, in every method. On 31 measured rates of molecules in water, ωB97M-V's barriers are 13 kJ/mol (17%) off on average, which is over a hundredfold in rate. It orders 49 of 53 clearly different pairs of molecules' rates rightly, but its differences are about as far off as the measured ones are large. Against 19 etch rates of Si, Ge and their compounds, each taken as one site's barrier, it's 27 kJ/mol (30%) off, and orders only 16 of 21 clear pairs rightly, so it doesn't predict selectivities. Its 22 activation energies are 30 kJ/mol (51%) too low on average. No molecule tested an oxidation, fluoride's attack on Si, or any bond of Si or Ge but Si–O, and nothing tested HfO₂, ZrO₂, a low-k film or any III–V compound but AlN. For Si–Si and Si–H bonds, ωB97M-V's barriers are 4 kJ/mol (5%) off on average against five etch rates of silicon, in baths with no oxidant. Water's own path also runs in such a bath, so a barrier above water's doesn't mean that this etchant slows the step. In our own tests, three new searches in place of the one, with an earlier and less thorough way of following them up, moved 102 barriers by 4 kJ/mol (6%) on average, 13 of them by over 10, and by at most 26. Converging and vibrating the structures again in a triple-zeta basis on every atom moved 21 smaller cases' barriers by 1.2 kJ/mol (1.4%) on average, and by at most 4. The forces leave out the grid's response. Adding it, on a finer grid, moved 34 structures' free energies by 0.3 kJ/mol on average (0.4% of a typical barrier), and by at most 3.", "separate_reactants": {"about": "The zero of every level is the cluster alone at 1 mol/L, and the etchant together with its waters at 1 mol/L, each in the continuum. The etchant's waters are arranged as in a further search, for forms with fewer hydrogen bonds, whose softer vibrations lower the free energy. ", "cluster": {"centre": "Si2", "centre's_charge": 0.2, "centre's_neighbours": [{"atoms": "Si2–H7", "group": "H, which leaves", "length_ang": 1.489, "bond_order": 0.96, "charge": -0.11}, {"atoms": "Si2–Si1", "group": "SiH₃", "length_ang": 2.347, "bond_order": 1.01, "charge": 0.4, "angle_from_the_leaving_atom": 110}, {"atoms": "Si2–Si3", "group": "SiH₃", "length_ang": 2.348, "bond_order": 1.01, "charge": 0.4, "angle_from_the_leaving_atom": 110}, {"atoms": "Si2–H8", "group": "H", "length_ang": 1.489, "bond_order": 0.96, "charge": -0.11, "angle_from_the_leaving_atom": 108}], "highest_filled_eV": -9.796, "lowest_empty_eV": 1.121}, "etchant_with_its_waters": {"molecules": "OH⁻ + 4 H₂O", "highest_filled_eV": -9.997}}, "mechanism": "associative: the centre takes a new group, and the bond breaks afterwards", "lowest_path_found": [{"point": "the reactants' complex", "molecules": "Si₃H₈ + OH⁻ + 4 H₂O", "free_energy_at_25_C_kJ_per_mol": {"ωB97M-V": 35.9, "PBE0-D3(BJ)": 33.6, "r²SCAN-D4": 33.7, "LC-ωPBE-D3(BJ)": 36.2, "CCSD(T)": 40.7, "ωB97M-V in C-PCM": 38.1}, "energy_without_thermal_terms_by_ωB97M-V_kJ_per_mol": -21.9, "centre": "Si2", "centre's_charge": 0.19, "centre's_neighbours": [{"atoms": "Si2–H4", "group": "H, which leaves", "length_ang": 1.485, "bond_order": 0.96, "charge": -0.11}, {"atoms": "Si2–Si1", "group": "SiH₃", "length_ang": 2.347, "bond_order": 1.01, "charge": 0.39, "angle_from_the_leaving_atom": 111}, {"atoms": "Si2–Si3", "group": "SiH₃", "length_ang": 2.347, "bond_order": 1.01, "charge": 0.4, "angle_from_the_leaving_atom": 111}, {"atoms": "Si2–H13", "group": "H", "length_ang": 1.49, "bond_order": 0.96, "charge": -0.11, "angle_from_the_leaving_atom": 108}]}, {"point": "saddle 1", "what": "Between the two ends of its descents, Si2–O7 forms.", "unstable_mode_per_cm": "82i", "that_mode_mostly_changes": ["Si2–O7"], "free_energy_at_25_C_kJ_per_mol": {"ωB97M-V": 51.4, "PBE0-D3(BJ)": 52.8, "r²SCAN-D4": 52.7, "LC-ωPBE-D3(BJ)": 57.9, "CCSD(T)": 60.4, "ωB97M-V in C-PCM": 42.6}, "energy_without_thermal_terms_by_ωB97M-V_kJ_per_mol": -15.6, "centre": "Si2", "centre's_charge": 0.32, "centre's_neighbours": [{"atoms": "Si2–H4", "group": "H, which leaves", "length_ang": 1.545, "bond_order": 0.82, "charge": -0.25}, {"atoms": "Si2–Si1", "group": "SiH₃", "length_ang": 2.343, "bond_order": 0.98, "charge": 0.37, "angle_from_the_leaving_atom": 98}, {"atoms": "Si2–Si3", "group": "SiH₃", "length_ang": 2.343, "bond_order": 0.98, "charge": 0.37, "angle_from_the_leaving_atom": 97}, {"atoms": "Si2–O7", "group": "OH", "length_ang": 2.177, "bond_order": 0.21, "charge": -0.89, "hydrogen_bonds_accepted": 2, "angle_from_the_leaving_atom": 176}, {"atoms": "Si2–H13", "group": "H", "length_ang": 1.487, "bond_order": 0.93, "charge": -0.15, "angle_from_the_leaving_atom": 96}]}, {"point": "intermediate 1", "what": "an adduct", "molecules": "Si₃H₉O⁻ + 4 H₂O", "free_energy_at_25_C_kJ_per_mol": {"ωB97M-V": 43.9, "PBE0-D3(BJ)": 44.4, "r²SCAN-D4": 45.8, "LC-ωPBE-D3(BJ)": 51.0, "CCSD(T)": 52.1, "ωB97M-V in C-PCM": 35.8}, "energy_without_thermal_terms_by_ωB97M-V_kJ_per_mol": -25.3, "centre": "Si2", "centre's_charge": 0.4, "centre's_neighbours": [{"atoms": "Si2–H4", "group": "H, which leaves", "length_ang": 1.593, "bond_order": 0.73, "charge": -0.29}, {"atoms": "Si2–Si1", "group": "SiH₃", "length_ang": 2.349, "bond_order": 0.97, "charge": 0.34, "angle_from_the_leaving_atom": 87}, {"atoms": "Si2–Si3", "group": "SiH₃", "length_ang": 2.347, "bond_order": 0.97, "charge": 0.34, "angle_from_the_leaving_atom": 87}, {"atoms": "Si2–O7", "group": "OH", "length_ang": 1.915, "bond_order": 0.35, "charge": -0.88, "hydrogen_bonds_accepted": 2, "angle_from_the_leaving_atom": 177}, {"atoms": "Si2–H13", "group": "H", "length_ang": 1.496, "bond_order": 0.9, "charge": -0.17, "angle_from_the_leaving_atom": 92}]}, {"point": "saddle 2", "what": "Between the two ends of its descents, Si2–H4 breaks.", "unstable_mode_per_cm": "70i", "that_mode_mostly_changes": ["Si2–H4"], "free_energy_at_25_C_kJ_per_mol": {"ωB97M-V": 75.6, "PBE0-D3(BJ)": 69.7, "r²SCAN-D4": 70.0, "LC-ωPBE-D3(BJ)": 81.9, "CCSD(T)": 88.7, "ωB97M-V in C-PCM": 69.8}, "energy_without_thermal_terms_by_ωB97M-V_kJ_per_mol": 11.5, "centre": "Si2", "centre's_charge": 0.66, "centre's_neighbours": [{"atoms": "Si2–H4", "group": "H, which leaves", "length_ang": 2.272, "bond_order": 0.15, "charge": -0.43}, {"atoms": "Si2–Si1", "group": "SiH₃", "length_ang": 2.34, "bond_order": 0.95, "charge": 0.33, "angle_from_the_leaving_atom": 73}, {"atoms": "Si2–Si3", "group": "SiH₃", "length_ang": 2.337, "bond_order": 0.96, "charge": 0.33, "angle_from_the_leaving_atom": 70}, {"atoms": "Si2–O7", "group": "OH", "length_ang": 1.679, "bond_order": 0.73, "charge": -0.93, "hydrogen_bonds_accepted": 0, "angle_from_the_leaving_atom": 85}, {"atoms": "Si2–H13", "group": "H", "length_ang": 1.511, "bond_order": 0.83, "charge": -0.21, "angle_from_the_leaving_atom": 177}]}, {"point": "intermediate 2", "what": "an intermediate with the bond broken and a new group on the centre", "molecules": "Si₃H₈O + H⁻ + 4 H₂O", "free_energy_at_25_C_kJ_per_mol": {"ωB97M-V": 65.9, "PBE0-D3(BJ)": 60.9, "r²SCAN-D4": 55.5, "LC-ωPBE-D3(BJ)": 72.8, "CCSD(T)": 75.7, "ωB97M-V in C-PCM": 59.1}, "energy_without_thermal_terms_by_ωB97M-V_kJ_per_mol": 9.5, "centre": "Si2", "centre's_charge": 0.69, "centre's_neighbours": [{"atoms": "Si2–H4", "group": "H, which leaves", "length_ang": 3.323, "bond_order": 0, "charge": -0.49}, {"atoms": "Si2–Si1", "group": "SiH₃", "length_ang": 2.356, "bond_order": 0.96, "charge": 0.33, "angle_from_the_leaving_atom": 72}, {"atoms": "Si2–Si3", "group": "SiH₃", "length_ang": 2.355, "bond_order": 0.96, "charge": 0.33, "angle_from_the_leaving_atom": 118}, {"atoms": "Si2–O6", "group": "OH", "length_ang": 1.659, "bond_order": 0.77, "charge": -0.93, "hydrogen_bonds_accepted": 1, "angle_from_the_leaving_atom": 40}, {"atoms": "Si2–H13", "group": "H", "length_ang": 1.492, "bond_order": 0.91, "charge": -0.16, "angle_from_the_leaving_atom": 131}]}, {"point": "saddle 3", "what": "Between the two ends of its descents, H19 moves from O6 to H4.", "unstable_mode_per_cm": "746i", "that_mode_mostly_changes": ["H4–H19", "O6–H19"], "free_energy_at_25_C_kJ_per_mol": {"ωB97M-V": 61.0, "PBE0-D3(BJ)": 54.7, "r²SCAN-D4": 47.7, "LC-ωPBE-D3(BJ)": 67.1, "CCSD(T)": 70.6, "ωB97M-V in C-PCM": 55.8}, "energy_without_thermal_terms_by_ωB97M-V_kJ_per_mol": 9.8, "note": "By ωB97M-V, with the thermal terms, it lies under a neighbouring minimum, and so is no barrier from that side.", "centre": "Si2", "centre's_charge": 0.69, "centre's_neighbours": [{"atoms": "Si2–H4", "group": "H, which leaves", "length_ang": 3.259, "bond_order": 0, "charge": -0.44}, {"atoms": "Si2–Si1", "group": "SiH₃", "length_ang": 2.358, "bond_order": 0.96, "charge": 0.32, "angle_from_the_leaving_atom": 72}, {"atoms": "Si2–Si3", "group": "SiH₃", "length_ang": 2.356, "bond_order": 0.95, "charge": 0.33, "angle_from_the_leaving_atom": 120}, {"atoms": "Si2–O6", "group": "OH", "length_ang": 1.65, "bond_order": 0.8, "charge": -0.95, "hydrogen_bonds_accepted": 1, "angle_from_the_leaving_atom": 40}, {"atoms": "Si2–H13", "group": "H", "length_ang": 1.494, "bond_order": 0.9, "charge": -0.16, "angle_from_the_leaving_atom": 130}], "other_changing_bonds": [{"atoms": "H4–H19", "length_ang": 1.131, "bond_order": 0.36}, {"atoms": "O6–H19", "length_ang": 1.131, "bond_order": 0.5}]}, {"point": "the products' complex", "molecules": "Si₃H₇O⁻ + H₂ + 4 H₂O", "free_energy_at_25_C_kJ_per_mol": {"ωB97M-V": -50.0, "PBE0-D3(BJ)": -44.9, "r²SCAN-D4": -54.2, "LC-ωPBE-D3(BJ)": -44.2, "CCSD(T)": -50.1, "ωB97M-V in C-PCM": -56.2}, "energy_without_thermal_terms_by_ωB97M-V_kJ_per_mol": -86.8, "centre": "Si2", "centre's_charge": 0.72, "centre's_neighbours": [{"atoms": "Si2–H4", "group": "H₂, which leaves", "length_ang": 4.304, "bond_order": 0, "charge": 0.0}, {"atoms": "Si2–Si1", "group": "SiH₃", "length_ang": 2.362, "bond_order": 0.94, "charge": 0.31}, {"atoms": "Si2–Si3", "group": "SiH₃", "length_ang": 2.362, "bond_order": 0.94, "charge": 0.3}, {"atoms": "Si2–O8", "group": "O", "length_ang": 1.618, "bond_order": 0.89, "charge": -1.02, "hydrogen_bonds_accepted": 3}, {"atoms": "Si2–H13", "group": "H", "length_ang": 1.501, "bond_order": 0.88, "charge": -0.18}]}], "barrier": {"at_25_C_kJ_per_mol": {"ωB97M-V": 75.6, "PBE0-D3(BJ)": 69.7, "r²SCAN-D4": 70.0, "LC-ωPBE-D3(BJ)": 81.9, "CCSD(T)": 88.7, "ωB97M-V in C-PCM": 69.8}, "range_over_the_methods_kJ_per_mol": 19.0, "that_range_as_percent_of_ωB97M-V's_barrier": 25, "by_ωB97M-V_it_runs": "from the separate reactants to saddle 2", "its_parts_by_ωB97M-V_kJ_per_mol": {"energy_in_a_vacuum": -41.0, "the_continuum": 52.5, "zero_point_energy": 7.7, "thermal_enthalpy": -5.2, "minus_T_times_entropy": 61.6}, "the_same_rise_by_the_structures'_B3LYP-D4_kJ_per_mol": 94.7}, "rates": [{"celsius": 25, "barrier_by_ωB97M-V_kJ_per_mol": 75.6, "log10_of_the_rate_per_second_with_1_mol_per_L_of_etchant": {"ωB97M-V": -0.4, "PBE0-D3(BJ)": 0.6, "r²SCAN-D4": 0.5, "LC-ωPBE-D3(BJ)": -1.5, "CCSD(T)": -2.8, "ωB97M-V in C-PCM": 0.6}, "log10_of_the_dilute_rate_constant_from_the_separate_reactants_by_ωB97M-V_L_per_mol_s": -0.4}, {"celsius": 80, "barrier_by_ωB97M-V_kJ_per_mol": 86.4, "log10_of_the_rate_per_second_with_1_mol_per_L_of_etchant": {"ωB97M-V": 0.1, "PBE0-D3(BJ)": 1.0, "r²SCAN-D4": 0.9, "LC-ωPBE-D3(BJ)": -0.8, "CCSD(T)": -1.9, "ωB97M-V in C-PCM": 0.9}}], "another_path": {"mechanism": "associative: the centre takes a new group, and the bond breaks afterwards", "points": ["the reactants' complex", "saddle 1", "intermediate 1", {"point": "saddle 4", "what": "Between the two ends of its descents, Si2–H4 breaks, H19 moves from O6 to O7 and H21 moves from O7 to H4.", "unstable_mode_per_cm": "829i", "that_mode_mostly_changes": ["O7–H21", "H4–H21"], "free_energy_at_25_C_kJ_per_mol": {"ωB97M-V": 79.7, "PBE0-D3(BJ)": 73.8, "r²SCAN-D4": 67.9, "LC-ωPBE-D3(BJ)": 83.6, "CCSD(T)": 95.0, "ωB97M-V in C-PCM": 73.6}, "energy_without_thermal_terms_by_ωB97M-V_kJ_per_mol": 25.0, "centre": "Si2", "centre's_charge": 0.64, "centre's_neighbours": [{"atoms": "Si2–H4", "group": "H₂, which leaves", "length_ang": 2.219, "bond_order": 0.14, "charge": -0.32}, {"atoms": "Si2–Si1", "group": "SiH₃", "length_ang": 2.337, "bond_order": 0.98, "charge": 0.36, "angle_from_the_leaving_atom": 71}, {"atoms": "Si2–Si3", "group": "SiH₃", "length_ang": 2.343, "bond_order": 0.96, "charge": 0.33, "angle_from_the_leaving_atom": 72}, {"atoms": "Si2–O5", "group": "OH", "length_ang": 1.696, "bond_order": 0.67, "charge": -0.96, "hydrogen_bonds_accepted": 0, "angle_from_the_leaving_atom": 175}, {"atoms": "Si2–H13", "group": "H", "length_ang": 1.487, "bond_order": 0.9, "charge": -0.17, "angle_from_the_leaving_atom": 78}], "other_changing_bonds": [{"atoms": "H4–H21", "length_ang": 0.995, "bond_order": 0.5}, {"atoms": "O7–H21", "length_ang": 1.274, "bond_order": 0.38}]}, "the products' complex"], "barrier_at_25_C_kJ_per_mol": {"ωB97M-V": 79.7, "PBE0-D3(BJ)": 73.8, "r²SCAN-D4": 67.9, "LC-ωPBE-D3(BJ)": 83.6, "CCSD(T)": 95.0, "ωB97M-V in C-PCM": 73.6}}, "net_reaction": {"about": "That bond's reaction with the neutral reagent, between separate molecules in the continuum with no explicit water, each at 1 mol/L but for water, which is pure. Against eight measured equilibria, ωB97M-V's net reactions are 28 kJ/mol (109%) too favourable for the four in which HF replaces a borate's OH, and 6 (47%) off on average for the rest.", "smiles": "O + [SiH3][SiH2][SiH3] >> O[SiH]([SiH3])[SiH3] + [H][H]", "free_energy_at_25_C_kJ_per_mol": {"ωB97M-V": -41.3, "PBE0-D3(BJ)": -34.7, "r²SCAN-D4": -45.9, "LC-ωPBE-D3(BJ)": -37.4, "CCSD(T)": -39.3, "ωB97M-V in C-PCM": -48.6}, "energy_without_thermal_terms_by_ωB97M-V_kJ_per_mol": -28.4}, "starts_in_the_search": 8233, "series": ["Si–H, with H or SiH₃ on the centre, in which what changes is the number of SiH₃ groups on the centre", "MH–H with two M′H₃ groups, in which what changes is the elements M and M′", "SiH(SiH₃)₂–H with each etchant"], "structures_ang": {"the separate cluster": ["Si 0.111 -1.782 0.814", "Si -0.860 0.305 0.353", "Si 0.521 1.559 -1.073", "H 0.327 -2.533 -0.451", "H 1.427 -1.596 1.481", "H -0.759 -2.597 1.703", "H -2.189 0.105 -0.289", "H -1.071 1.049 1.626", "H -0.070 2.893 -1.359", "H 0.709 0.839 -2.360", "H 1.854 1.757 -0.445"], "the reactants' complex": ["Si -0.618 0.848 2.621", "Si 0.130 1.808 0.614", "Si 2.476 1.756 0.544", "H -0.462 1.106 -0.553", "O -0.792 -0.669 -2.936", "O -3.263 -0.495 0.217", "O 1.090 -2.092 0.119", "O 1.904 -0.710 -2.174", "O -1.339 -1.971 -0.762", "H 0.140 1.434 3.759", "H -0.374 -0.619 2.609", "H -2.065 1.091 2.852", "H -0.309 3.232 0.564", "H 3.001 2.642 1.619", "H 2.990 0.384 0.785", "H 3.001 2.246 -0.758", "H -1.170 0.213 -2.805", "H -2.515 -1.068 -0.160", "H -3.047 0.407 -0.059", "H 1.108 -1.658 0.985", "H 0.111 -2.066 -0.180", "H 0.994 -0.620 -2.538", "H 1.744 -1.155 -1.310", "H -1.688 -2.853 -0.958", "H -1.047 -1.193 -2.094"], "saddle 1": ["Si -0.681 0.899 -2.741", "Si 0.885 0.903 -0.998", "Si 2.770 -0.463 -1.262", "H 1.569 2.251 -1.320", "O -1.980 1.437 2.365", "O 0.827 -1.871 1.836", "O -0.118 -0.940 -0.419", "O -2.505 -0.462 0.500", "O 0.232 0.200 3.599", "H -0.696 -0.405 -3.465", "H -0.441 1.955 -3.770", "H -2.065 1.114 -2.228", "H 0.443 1.265 0.375", "H 2.456 -1.733 -1.976", "H 3.866 0.199 -2.031", "H 3.355 -0.849 0.055", "H -2.197 0.776 1.655", "H 0.287 -2.644 2.061", "H -0.535 0.653 3.183", "H 0.465 -1.547 0.946", "H -0.104 -1.631 -1.098", "H -1.594 -0.665 0.093", "H -3.037 -0.113 -0.230", "H 0.443 -0.539 2.982", "H -1.643 2.210 1.888"], "intermediate 1": ["Si -0.454 0.593 -3.041", "Si 0.733 0.457 -1.019", "Si 2.699 -0.826 -1.011", "H 1.629 1.653 -1.571", "O -2.550 1.179 2.725", "O 0.385 -1.583 2.180", "O -0.370 -0.922 -0.278", "O -2.840 -0.046 0.225", "O 0.230 0.950 3.181", "H -1.179 1.897 -3.139", "H -1.476 -0.463 -3.314", "H 0.498 0.569 -4.192", "H 0.329 1.259 0.178", "H 3.680 -0.281 -0.023", "H 2.573 -2.283 -0.698", "H 3.371 -0.737 -2.342", "H -2.660 0.765 1.839", "H 1.280 -1.949 2.125", "H 0.351 0.023 2.849", "H 0.120 -1.383 1.233", "H -0.415 -1.715 -0.834", "H -1.923 -0.383 0.007", "H -3.038 0.603 -0.467", "H 0.613 1.503 2.483", "H -1.585 1.122 2.904"], "saddle 2": ["Si -1.005 0.483 1.848", "Si -0.479 -1.768 1.485", "Si 1.806 -2.134 1.811", "H 0.733 -0.556 -0.007", "O -0.293 -1.108 -2.174", "O 1.802 1.560 -0.602", "O -1.171 -2.463 0.122", "O -2.043 1.067 -2.462", "O -0.228 2.981 -1.724", "H -1.949 0.714 2.990", "H -1.660 1.082 0.652", "H 0.220 1.272 2.150", "H -1.227 -2.580 2.518", "H 2.429 -2.778 0.622", "H 2.130 -3.034 2.969", "H 2.512 -0.851 2.076", "H -1.414 1.786 -2.197", "H 1.374 0.673 -0.344", "H 2.082 1.947 0.241", "H -0.930 -2.061 -0.743", "H 0.235 -0.800 -1.375", "H -2.670 1.007 -1.726", "H -0.936 -0.376 -2.320", "H 0.538 2.494 -1.319", "H 0.143 3.443 -2.491"], "intermediate 2": ["Si -1.842 -0.784 2.509", "Si 0.413 -0.985 1.859", "Si 0.700 -3.068 0.798", "H -0.943 1.503 0.122", "O 1.995 2.160 -2.683", "O 0.876 0.264 0.869", "O -1.355 -0.060 -1.832", "O 1.424 -0.448 -1.769", "O 0.024 3.434 -1.140", "H -2.136 0.525 3.153", "H -2.763 -0.958 1.355", "H -2.147 -1.858 3.497", "H 1.254 -0.977 3.092", "H 0.380 -4.166 1.753", "H -0.211 -3.196 -0.371", "H 2.096 -3.265 0.321", "H 1.331 2.650 -2.146", "H 1.861 1.223 -2.415", "H 0.067 0.864 0.527", "H -1.689 0.482 -2.563", "H -1.245 0.582 -1.072", "H 0.462 -0.415 -1.970", "H 1.430 -0.218 -0.813", "H 0.381 4.037 -0.470", "H -0.363 2.672 -0.612"], "saddle 3": ["Si -1.707 -0.727 2.494", "Si 0.459 -1.198 1.690", "Si 0.307 -3.152 0.381", "H -0.463 1.675 0.458", "O 2.136 2.140 -2.674", "O 1.083 0.070 0.838", "O -1.467 0.424 -1.555", "O 1.217 -0.396 -1.881", "O 0.616 3.577 -0.790", "H -1.765 0.506 3.326", "H -2.684 -0.582 1.381", "H -2.162 -1.865 3.342", "H 1.322 -1.510 2.869", "H -0.693 -2.987 -0.708", "H 1.608 -3.522 -0.243", "H -0.132 -4.294 1.231", "H 1.617 2.692 -2.047", "H 1.860 1.222 -2.452", "H 0.336 0.897 0.650", "H -1.140 0.926 -0.762", "H -2.010 -0.287 -1.182", "H 0.254 -0.220 -1.967", "H 1.348 -0.275 -0.912", "H -0.119 4.056 -1.201", "H 0.178 2.832 -0.288"], "the products' complex": ["Si -0.163 1.013 2.770", "Si -0.165 -0.848 1.316", "Si 1.962 -1.858 1.509", "H 2.471 1.881 -0.716", "O -0.952 2.071 -0.842", "O 1.321 -0.826 -2.073", "O -2.471 -1.432 -1.671", "O -0.531 -0.442 -0.208", "O -2.626 1.106 -2.890", "H 0.148 0.599 4.169", "H -1.478 1.717 2.799", "H 0.862 2.018 2.371", "H -1.136 -1.829 1.905", "H 3.051 -0.937 1.081", "H 2.240 -2.240 2.925", "H 2.084 -3.096 0.687", "H -0.758 1.121 -0.571", "H 0.630 -0.673 -1.364", "H 2.096 1.826 -0.056", "H -2.634 0.179 -2.561", "H -2.075 -2.118 -2.228", "H -1.720 -1.109 -1.081", "H -0.090 2.439 -1.086", "H -2.034 1.559 -2.250", "H 1.968 -0.120 -1.934"], "saddle 4": ["Si 0.802 2.095 -2.626", "Si 0.836 0.768 -0.703", "Si -0.584 1.598 0.966", "H -1.227 0.832 -1.518", "O 2.436 0.838 -0.145", "O -1.297 -2.632 0.371", "O -2.588 -0.950 -1.174", "O 2.686 -0.776 2.071", "O 0.163 -1.728 2.465", "H -0.144 3.234 -2.474", "H 0.397 1.321 -3.832", "H 2.137 2.693 -2.941", "H 0.582 -0.668 -0.996", "H -1.207 2.880 0.530", "H 0.149 1.900 2.235", "H -1.684 0.666 1.333", "H 2.608 0.272 0.647", "H -1.961 -3.263 0.687", "H -1.803 -1.992 -0.232", "H -2.703 -1.321 -2.062", "H -1.824 0.049 -1.375", "H 1.771 -1.138 2.199", "H 3.243 -1.553 1.912", "H -0.393 -1.118 2.972", "H -0.394 -2.008 1.690"]}, "run_times": ["search by a learned potential (OrbMol-v2) plus a model of solvation (25 atoms): 792 s on 32 vCPUs (AMD EPYC).", "convergence of saddles, with the descents to their ends, by B3LYP-D4 in C-PCM water, in PySCF, 4 runs (25 atoms): 489 to 662 s each on 8 vCPUs (AMD EPYC, Intel Xeon).", "relaxation of the lowest candidates by B3LYP-D4 in C-PCM water, in PySCF, 5 runs (25 atoms): 44 to 463 s each on 8 vCPUs (AMD EPYC, Intel Xeon).", "vibrations by B3LYP-D4 in C-PCM water, in PySCF, 8 runs (25 atoms): 447 to 619 s each on 16 vCPUs (AMD EPYC, Intel Xeon).", "def2-TZVPD single points in PySCF, in four functionals in SMD water, and in ωB97M-V also in C-PCM and a vacuum, 13 runs (2 to 25 atoms): 5 to 676 s each on 4 vCPUs (AMD EPYC, Intel Xeon).", "search by a learned potential (OrbMol-v2) plus a model of solvation, 3 runs (11 to 14 atoms): 17 to 384 s each on 16 vCPUs (AMD EPYC).", "relaxation of the lowest candidates by B3LYP-D4 in C-PCM water, in PySCF, 5 runs (2 to 14 atoms): 12 to 130 s each on 4 vCPUs (AMD EPYC).", "vibrations by B3LYP-D4 in C-PCM water, in PySCF, 5 runs (2 to 14 atoms): 4 to 258 s each on 4 vCPUs (AMD EPYC, Intel Xeon).", "search by a learned potential (OrbMol-v2) plus a model of solvation, with no result as it stopped with an error: 64 s on 16 vCPUs (AMD EPYC).", "search by a learned potential (OrbMol-v2) plus a model of solvation, 2 runs (2 to 3 atoms): 10 to 13 s each on 4 vCPUs (AMD EPYC)."]}